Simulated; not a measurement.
{"formula": "Pb2TeS", "space_group": "R-3m", "property": "orbital make-up of the electronic states", "method": {"name": "r²SCAN+rVV10, with Löwdin's projections of the states", "program": "our DFT code", "known_error": "In our tests on 61 crystals, our DFT code and VASP agreed within 0.05 eV on a centre and 1 point on a share nine times in ten, but another choice of orbitals often changes a share by 10 to 60% of itself, and typically moves a centre by 0.1 eV, or by 0.3 for an early metal's d and 0.7 for a metal's p."}, "notes": ["Our DFT code projects the states on free atoms' orbitals, made orthogonal by Löwdin's method, and our own script averages over energy, so counts and shares are approximate.", "A shell's centre is the mean energy of the middle 80% of its filled states, over all its element's atoms, and its marks are the means around their 10% and 90% points. Its count includes its share of the bonds, so a formally empty shell has one too.", "Energies are from the valence-band top, and states are counted down to −17 eV. A shell may have gaps between its marks, so its centre is a mean and needn't be a level. Weight in a distant band can pull a mark far out, and the centre too.", "The shares of the highest filled and the lowest empty state are means over any states that are degenerate with them. Those within 0.3 eV can differ, since a flatter band nearby can outweigh that state.", "The rest of the states lies in shells that aren't named, such as most elements' outer s, or in no orbital, as between the atoms.", "These states are calculated without spin–orbit coupling, which would split Pb 6p and Te 5p, and could mix or swap the make-up of the band edges.", "The remaining notes are on the crystal's structure and ground state.", "The ground state's two gaps alone don't show whether spin–orbit coupling has inverted the bands.", "Without spin–orbit coupling, the gap in r²SCAN+rVV10 of a compound of Pb, Bi or Po can be far wider than the real one, as it is in PbTe and Bi₂Te₃.", "With spin–orbit coupling a gap in r²SCAN+rVV10 is usually too narrow, unless the bands are inverted, so it needn't be nearer the real one than the gap without."], "values": {"filled_shells": {"Pb 6s": {"electrons_per_atom": 1.9, "centre_eV": -7.52, "lower_mark_eV": -9.8, "upper_mark_eV": -1.8}, "Pb 6p": {"electrons_per_atom": 1.7, "centre_eV": null, "lower_mark_eV": null, "upper_mark_eV": -1.3}, "Te 5s": {"electrons_per_atom": 1.8, "centre_eV": -10.76, "lower_mark_eV": -11.6, "upper_mark_eV": -7.4}, "Te 5p": {"electrons_per_atom": 4.4, "centre_eV": -2.07, "lower_mark_eV": -5.4, "upper_mark_eV": -0.8}, "S 3p": {"electrons_per_atom": 4.7, "centre_eV": -2.61, "lower_mark_eV": -5.4, "upper_mark_eV": -0.9}}, "shares_within_0.3_eV_of_the_valence_band_top_percent": {"Te 5p": 34, "S 3p": 31, "Pb 6s": 24, "Pb 6p": 8, "the rest": 2}, "shares_within_0.3_eV_of_the_conduction_band_bottom_percent": {"Pb 6p": 69, "Te 5s": 10, "Te 5p": 3, "S 3p": 2, "Pb 6s": 1, "the rest": 13}, "shares_of_the_highest_filled_state_percent": {"Te 5p": 41, "Pb 6s": 29, "S 3p": 26, "Pb 6p": 3, "the rest": 1}, "shares_of_the_lowest_empty_state_percent": {"Pb 6p": 73, "Te 5s": 11, "the rest": 15}}, "structure": {"cell": {"a": 4.396, "c": 21.479}, "sites": [["Pb", "6c", 0, 0, 0.2414], ["Te", "3a", 0, 0, 0], ["S", "3b", 0, 0, 0.5]], "relaxed_in": "r²SCAN+rVV10", "starting_structure": "a calculated one from the Materials Project"}, "ground_state": {"method": "r²SCAN+rVV10", "program": "our DFT code", "energy_above_hull_meV_per_atom": 23, "magnetic_order": "none"}, "notes_on_the_results": {"notes": ["Part of Pb 6p lies far down, among the s bands, which pull its lower mark down to −11.6 eV, and can pull its centre too, which comes out at −3.84 eV, so neither is given as a value."]}, "run_times": {"this_property": ["Our DFT code, r²SCAN+rVV10 single point with density of states (4 atoms, 8×8×8 k-mesh, 15×15×15 k-mesh for the density of states): 24 s on 16 vCPUs (Intel Xeon)."]}}